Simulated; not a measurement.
{"formula": "CdSiP2", "space_group": "I-42d", "property": "the optical frequencies, with the atoms that move in each", "method": {"name": "lattice dynamics at Γ, starting from the crystal as relaxed in BLYP", "program": "our DFT code", "run_in": "BLYP", "as_run": ["Our DFT code calculated the vibrations at Γ by perturbation theory in BLYP, for the relaxed crystal."], "in_general": "The harmonic frequencies at the zone centre of the primitive cell are calculated in the ground state's own method and magnetic order, for a metal or an insulator. They leave out the longitudinal shift, anharmonicity and the rest of the zone, so they can't show that a crystal is stable. Against 15 or more crystals' measurements, r²SCAN's and HSE06's highest frequency was typically 2 or 3% off, more if soft. Our DFT code gives the force constants, or VASP the forces on displaced atoms, from which our own scripts take them. The scripts impose the crystal's symmetry and the acoustic sum rule, and find the modes."}, "notes": ["Our DFT code calculated the vibrations at Γ by perturbation theory in BLYP, for the relaxed crystal."], "values": {"lowest_optical_vibration_at_Γ_in_cm⁻¹": 69, "highest_vibration_at_Γ_without_the_longitudinal_shift_in_cm⁻¹": 426}, "structure": {"cell": {"a": 5.817, "c": 10.77}, "sites": [["Cd", "4a", 0, 0, 0], ["Si", "4b", 0, 0, 0.5], ["P", "8d", 0.2971, 0.25, 0.125]], "relaxed_in": "BLYP", "starting_structure": "a calculated one from the Open Quantum Materials Database"}, "notes_on_the_results": {"notes": ["Optical vibrations at Γ in cm⁻¹, each with the element that has the largest share of its kinetic energy: 69 (×2, 85% Cd), 84 (94% Cd), 103 (38% Cd), 142 (×2, 38% Cd), 236 (×2, 52% P), 258 (×2, 88% P), 276 (100% P), 281 (85% P), 292 (100% P), 299 (64% P), 337 (100% P), 395 (67% Si), 397 (×2, 58% Si), 422 (55% P), 426 (×2, 58% Si). In a polar crystal these are the transverse frequencies.", "Each element's frequency in cm⁻¹, if one of its atoms moved in every primitive cell, all in step, with the other atoms held, as a root mean square over sites and directions: Cd 108, Si 334 and P 293. The root mean square of all the frequencies at Γ, with the three acoustic ones as zero, is 271 cm⁻¹."]}, "run_times": {"this_calculation": ["Our DFT code, BLYP DFPT Γ-point phonons with their ground state (8 atoms, 147 k-points): 45 s on 16 vCPUs (Intel Xeon)."]}}